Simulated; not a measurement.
{"material": "amorphous SiO₂/largely crystalline HfO₂ with an oxide layer of 75% Li and 25% Mo", "family": "dipole layers between amorphous silica and largely crystalline hafnia", "design": {"dopant": "Mo", "codopant": "Li", "share": 75}, "added_cations_1e14_per_cm2": {"Li": 5.44, "Mo": 1.81}, "method": "Learned potentials made this structure. NEP89 quenched the two films, and PET-MAD relaxed them, and then, with every mass set to 25 u, melted the middle of the stack at 5000 K, held it at 3200 K for 4.5 ps, cooled it to 1400 K in 9 ps and then to 100 K, and relaxed it. r²SCAN at 500 eV (PAW, Γ point, dipole correction) then relaxed it for up to 12 steps, towards 0.12 eV/Å. Atoms tagged 0 stayed where the potentials put them, and those tagged 2 moved as one body. The undoped stacks' and crystalline oxides' values were calculated beforehand in the DFT code, with the same PAW files. A threshold shift is the vacuum step of a blank, which is the same stack with a layer of HfO₂, less this stack's.", "check_against_measurements": "This method missed its check: for six elements, differences between mean shifts were 0.32 V off, where 0.25 was allowed and predicting no change gives 0.44. That supports a large change's direction, and not its size. The other quantities are unchecked. No measured shift was compared for Li. No measured shift was compared for Mo.", "limits": "There is no silicon channel, gate metal or fixed charge, and the layer was put at the interface by hand. The potentials have no explicit long-range electrostatics. PET-MAD's energies favour large dipoles more than r²SCAN's do, so it probably exaggerates differences between layers. The slab's free faces can set its gap. The melt's height is fixed by an assumed volume for each oxide, which the added thickness mostly repeats.", "note": "This is one small glass. Its step scatters from glass to glass by 0.6 to 1.2 V, depending on the layer, so only the mean of many is a prediction. A state's shares are as the DFT code divides it among the atoms, and another division would give other shares.", "zero_of_the_shifts": "The blank only adds HfO₂ to HfO₂, which should shift nothing, yet its vacuum step lies 0.26 ± 0.05 V from that of the stack with no layer, for an unknown cause. So the zero of these shifts is unsure by about that much, and those from the blank were mostly more negative than the measured ones.", "threshold_shift_of_all_cells_V": {"mean": -0.818, "standard_error": 0.082, "cells": 128, "mean_from_the_stack_with_no_layer": -0.553}, "r2SCAN": {"vacuum_step_hafnia_less_silica_eV": -1.497, "slab_gap_eV": 2.332, "highest_filled_state_shares": {"O": 0.93, "Si": 0.04, "Hf": 0.0, "Li": 0.03, "Mo": 0.0}, "lowest_empty_state_shares": {"O": 0.36, "Si": 0.0, "Hf": 0.07, "Li": 0.01, "Mo": 0.56}, "threshold_shift_V": 0.035, "largest_force_left_eV_per_angstrom": 0.069, "dopants": {"Li": {"effective_coordination_number": 3.05, "oxygen_bond_angstrom": 1.954, "share_of_its_oxygens_on_Si": 0.5, "share_of_its_oxygens_on_Hf": 0.56}, "Mo": {"effective_coordination_number": 4.56, "oxygen_bond_angstrom": 1.83, "share_of_its_oxygens_on_Si": 0.0, "share_of_its_oxygens_on_Hf": 0.9}}, "Si_O_Si_bridges": 46, "oxygens_on_one_Si": 5, "O_O_bonds": 0}, "structure_from_the_learned_potentials": {"cell_angstrom": [10.5, 10.5, 28.0], "elements": "O Si O O O O O O O O O O O Si Si Si O O Si Si O O O O Si Si O Si Si O Si O Si O O O O Si O Si Si O O O Si O O O O O Si O O O O O O O Si O Si O Si O O Si Si Si Si O O O Hf O O Hf Hf O O O O O O O O O O O O Hf O O O Hf O Hf O O O O O O Hf O Hf O O Hf Hf Hf O O Hf O O O Hf Hf O O O O Hf O Hf Hf O Hf O Hf O Hf O O Hf Hf O O O Hf O O O Hf Li O Li O Mo O Mo Li Li Li O O O O O O Li", "tags": "01100111000100001100110111110001100100111000001010010110000111100011001111121122222111212221111211212221112211212222112211212122112221122211121211111111111111111", "positions_angstrom": [[9.02, 7.674, 5.95], [8.302, 8.246, 12.146], [3.63, 5.007, 10.044], [6.569, 7.898, 8.559], [5.704, 0.952, 7.601], [2.961, 8.95, 12.626], [7.659, 9.772, 12.41], [2.573, 1.806, 9.566], [7.184, 9.766, 6.012], [5.627, 4.313, 5.383], [6.888, 3.154, 7.268], [1.404, 3.356, 11.392], [9.786, 10.264, 5.909], [10.114, 6.482, 6.288], [3.222, 9.884, 6.23], [6.782, 3.162, 5.64], [10.192, 6.396, 14.762], [1.782, 6.82, 13.286], [4.653, 4.762, 6.649], [9.652, 3.538, 5.924], [5.923, 6.389, 10.346], [3.584, 7.299, 10.505], [3.261, 10.345, 7.782], [5.779, 2.751, 9.631], [4.65, 5.798, 11.125], [2.632, 6.327, 9.664], [1.987, 9.784, 9.952], [0.155, 6.699, 13.232], [9.175, 4.836, 8.546], [6.327, 1.685, 5.149], [5.993, 0.391, 6.077], [6.902, 10.182, 9.966], [3.662, 10.425, 12.782], [0.166, 2.249, 5.782], [3.303, 5.57, 6.225], [10.304, 5.34, 12.362], [5.41, 5.811, 7.615], [2.508, 6.942, 6.642], [5.013, 10.239, 11.853], [5.567, 2.925, 11.221], [7.675, 8.892, 9.254], [2.224, 7.022, 8.234], [3.272, 8.268, 6.149], [9.987, 6.098, 7.88], [8.67, 9.215, 6.44], [1.891, 0.118, 5.608], [8.424, 8.156, 10.501], [4.352, 3.371, 7.486], [6.584, 1.755, 11.801], [10.084, 5.055, 5.477], [0.534, 0.724, 6.312], [9.766, 4.304, 9.977], [1.067, 7.062, 5.93], [2.505, 0.866, 12.085], [5.757, 4.451, 11.726], [8.748, 9.251, 8.062], [8.274, 3.358, 5.068], [9.363, 3.619, 7.507], [5.638, 2.512, 8.074], [4.028, 2.689, 11.619], [6.589, 0.13, 11.521], [4.302, 6.353, 12.642], [0.458, 4.654, 11.019], [4.597, 10.316, 5.509], [0.81, 0.624, 7.941], [6.348, 6.304, 8.815], [2.57, 2.218, 11.132], [3.277, 7.477, 13.285], [2.168, 0.381, 8.831], [7.698, 5.417, 8.81], [9.907, 8.036, 12.639], [1.242, 5.883, 10.338], [1.771, 3.17, 18.347], [0.163, 8.959, 19.2], [7.107, 8.689, 19.244], [1.866, 0.78, 22.499], [1.917, 9.816, 18.719], [2.723, 5.912, 15.923], [3.615, 7.178, 22.931], [3.614, 9.986, 22.872], [7.113, 9.987, 22.879], [7.116, 1.929, 22.93], [3.615, 4.736, 22.877], [5.541, 8.496, 17.13], [7.064, 5.993, 18.896], [0.929, 4.057, 16.639], [8.855, 4.783, 20.923], [3.218, 2.802, 16.679], [8.864, 7.504, 21.116], [8.864, 0.782, 22.502], [5.364, 10.031, 20.918], [4.189, 6.379, 18.252], [3.919, 0.313, 14.321], [5.4, 9.851, 18.622], [1.94, 2.269, 14.541], [1.865, 6.03, 22.504], [6.531, 2.425, 15.507], [4.102, 7.812, 14.633], [8.854, 10.031, 20.918], [8.671, 8.642, 17.104], [7.113, 4.738, 22.885], [5.364, 4.782, 20.922], [5.366, 0.781, 22.503], [9.045, 5.957, 17.237], [5.264, 4.944, 18.904], [3.637, 8.985, 19.318], [3.615, 1.926, 22.929], [0.116, 3.367, 21.404], [8.059, 1.571, 16.739], [2.87, 0.822, 15.93], [1.863, 4.778, 20.921], [6.992, 0.539, 18.098], [3.617, 8.616, 21.401], [1.866, 2.252, 21.112], [5.365, 7.503, 21.118], [1.862, 10.027, 20.916], [2.588, 4.06, 15.33], [8.66, 4.575, 18.804], [0.113, 9.986, 22.869], [0.116, 7.178, 22.929], [1.745, 1.214, 18.14], [9.542, 0.888, 17.854], [0.116, 8.615, 21.4], [3.625, 3.529, 19.209], [7.115, 3.372, 21.406], [8.836, 9.82, 18.73], [7.116, 7.18, 22.932], [3.616, 3.367, 21.403], [0.02, 3.636, 19.239], [9.587, 4.664, 15.649], [0.117, 1.927, 22.928], [8.864, 6.033, 22.507], [5.367, 2.254, 21.118], [7.08, 3.5, 19.33], [7.218, 7.303, 17.412], [5.366, 6.032, 22.507], [8.865, 2.255, 21.115], [0.114, 4.737, 22.875], [8.971, 0.907, 15.096], [3.728, 7.471, 16.623], [4.246, 0.507, 17.469], [1.865, 7.501, 21.114], [4.623, 4.221, 14.546], [7.115, 8.621, 21.404], [3.674, 9.052, 10.149], [10.103, 3.19, 14.382], [4.704, 2.33, 17.786], [7.716, 4.611, 14.574], [0.088, 1.381, 14.358], [2.397, 8.972, 16.943], [6.146, 4.193, 15.45], [7.395, 5.325, 12.519], [1.165, 9.815, 11.597], [10.062, 7.567, 16.392], [10.497, 0.756, 12.78], [6.257, 6.15, 15.99], [8.592, 3.464, 17.033], [7.412, 7.155, 12.87], [5.583, 3.962, 17.192], [1.017, 0.164, 15.403], [5.976, 7.148, 14.124]]}, "structure_after_r2SCAN": {"cell_angstrom": [10.5, 10.5, 28.0], "elements": "O Si O O O O O O O O O O O Si Si Si O O Si Si O O O O Si Si O Si Si O Si O Si O O O O Si O Si Si O O O Si O O O O O Si O O O O O O O Si O Si O Si O O Si Si Si Si O O O Hf O O Hf Hf O O O O O O O O O O O O Hf O O O Hf O Hf O O O O O O Hf O Hf O O Hf Hf Hf O O Hf O O O Hf Hf O O O O Hf O Hf Hf O Hf O Hf O Hf O O Hf Hf O O O Hf O O O Hf Li O Li O Mo O Mo Li Li Li O O O O O O Li", "tags": "01100111000100001100110111110001100100111000001010010110000111100011001111121122222111212221111211212221112211212222112211212122112221122211121211111111111111111", "positions_angstrom": [[9.02, 7.674, 5.95], [8.128, 8.172, 12.155], [3.572, 4.976, 10.009], [6.569, 7.898, 8.559], [5.704, 0.952, 7.601], [2.828, 8.88, 12.54], [7.465, 9.682, 12.429], [2.54, 1.813, 9.549], [7.184, 9.766, 6.012], [5.627, 4.313, 5.383], [6.888, 3.154, 7.268], [1.36, 3.346, 11.402], [9.786, 10.264, 5.909], [10.114, 6.482, 6.288], [3.222, 9.884, 6.23], [6.782, 3.162, 5.64], [9.968, 6.174, 14.719], [1.58, 6.784, 13.227], [4.653, 4.762, 6.649], [9.652, 3.538, 5.924], [5.882, 6.342, 10.334], [3.556, 7.266, 10.491], [3.261, 10.345, 7.782], [5.75, 2.735, 9.635], [4.587, 5.767, 11.095], [2.589, 6.304, 9.656], [1.976, 9.767, 9.928], [-0.035, 6.604, 13.233], [9.175, 4.836, 8.546], [6.327, 1.685, 5.149], [5.993, 0.391, 6.077], [6.859, 10.174, 9.957], [3.514, 10.357, 12.711], [0.166, 2.249, 5.782], [3.303, 5.57, 6.225], [10.177, 5.271, 12.313], [5.41, 5.811, 7.615], [2.508, 6.942, 6.642], [4.871, 10.208, 11.778], [5.495, 2.882, 11.219], [7.66, 8.898, 9.254], [2.224, 7.022, 8.234], [3.272, 8.268, 6.149], [9.987, 6.098, 7.88], [8.67, 9.215, 6.44], [1.891, 0.118, 5.608], [8.361, 8.143, 10.518], [4.352, 3.371, 7.486], [6.487, 1.702, 11.812], [10.084, 5.055, 5.477], [0.534, 0.724, 6.312], [9.755, 4.252, 9.947], [1.067, 7.062, 5.93], [2.37, 0.83, 12.037], [5.657, 4.412, 11.724], [8.748, 9.251, 8.062], [8.274, 3.358, 5.068], [9.363, 3.619, 7.507], [5.638, 2.512, 8.074], [3.962, 2.621, 11.617], [6.471, 0.082, 11.505], [4.154, 6.288, 12.614], [0.413, 4.631, 11.001], [4.597, 10.316, 5.509], [0.81, 0.624, 7.941], [6.348, 6.304, 8.815], [2.501, 2.193, 11.118], [3.08, 7.403, 13.216], [2.168, 0.381, 8.831], [7.698, 5.417, 8.81], [9.7, 7.95, 12.708], [1.199, 5.875, 10.344], [1.358, 2.897, 18.178], [-0.276, 8.662, 19.018], [6.688, 8.394, 19.071], [1.428, 0.468, 22.308], [1.463, 9.546, 18.538], [2.375, 5.682, 15.734], [3.177, 6.866, 22.74], [3.177, 9.674, 22.681], [6.676, 9.675, 22.688], [6.679, 1.617, 22.739], [3.178, 4.424, 22.686], [5.125, 8.195, 17.004], [6.637, 5.672, 18.719], [0.57, 3.821, 16.49], [8.417, 4.471, 20.732], [2.843, 2.565, 16.541], [8.426, 7.192, 20.924], [8.426, 0.47, 22.311], [4.926, 9.719, 20.727], [3.771, 6.071, 18.096], [3.709, 0.21, 14.264], [4.985, 9.571, 18.452], [1.576, 2.046, 14.398], [1.428, 5.718, 22.313], [6.202, 2.183, 15.259], [3.824, 7.702, 14.61], [8.416, 9.719, 20.726], [8.249, 8.344, 16.927], [6.675, 4.426, 22.694], [4.926, 4.47, 20.731], [4.928, 0.469, 22.312], [8.655, 5.665, 17.102], [4.843, 4.63, 18.714], [3.194, 8.696, 19.112], [3.177, 1.614, 22.738], [-0.322, 3.055, 21.212], [7.687, 1.28, 16.518], [2.484, 0.608, 15.78], [1.425, 4.466, 20.73], [6.603, 0.223, 17.857], [3.179, 8.304, 21.21], [1.428, 1.94, 20.921], [4.928, 7.191, 20.927], [1.425, 9.715, 20.725], [2.238, 3.817, 15.179], [8.238, 4.254, 18.616], [-0.325, 9.674, 22.678], [-0.322, 6.866, 22.738], [1.339, 0.941, 17.92], [9.165, 0.569, 17.621], [-0.322, 8.303, 21.208], [3.221, 3.223, 19.037], [6.677, 3.06, 21.215], [8.403, 9.539, 18.528], [6.679, 6.868, 22.741], [3.178, 3.055, 21.212], [-0.412, 3.313, 19.061], [9.234, 4.419, 15.486], [-0.321, 1.615, 22.737], [8.426, 5.721, 22.316], [4.93, 1.942, 20.926], [6.666, 3.165, 19.134], [6.805, 7.008, 17.263], [4.928, 5.72, 22.316], [8.428, 1.943, 20.924], [-0.324, 4.425, 22.684], [8.627, 0.677, 14.855], [3.287, 7.239, 16.519], [3.842, 0.238, 17.319], [1.427, 7.189, 20.923], [4.244, 3.953, 14.384], [6.677, 8.309, 21.212], [3.645, 9.027, 10.169], [9.788, 2.986, 14.19], [4.305, 2.053, 17.623], [7.392, 4.399, 14.409], [-0.259, 1.163, 14.131], [1.901, 8.699, 16.776], [5.789, 3.939, 15.256], [7.278, 5.222, 12.529], [1.031, 9.801, 11.496], [9.693, 7.281, 16.33], [10.221, 0.608, 12.52], [5.894, 5.871, 15.813], [8.251, 3.154, 16.838], [7.22, 7.063, 12.83], [5.218, 3.678, 16.987], [0.678, -0.084, 15.12], [5.695, 6.949, 14.011]]}, "run_times": ["melt and quench of 2 cells with the learned potential PET-MAD, 64 runs (161 atoms): 2,026 to 5,312 s each on 4 vCPUs (AMD EPYC, Intel Xeon).", "r²SCAN relaxation, 128 runs (161 atoms): 101 to 1,311 s each on 16 vCPUs (AMD EPYC, Intel Xeon).", "HSE06 single point, 4 runs (161 atoms): 416 to 1,036 s each on 16 vCPUs (AMD EPYC, Intel Xeon)."]}